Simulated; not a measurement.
{"formula": "CuInZrSe3", "space_group": "Cmcm", "property": "Bader charges", "method": {"name": "r²SCAN, with Bader's analysis of the density", "program": "our DFT code", "known_error": "In our tests on over 100 crystals, our DFT code's and VASP's mean charges of an element differed by 0.01 e in the median, and by about 0.3 e at most, in perchlorates, where our DFT code's match a calculation with all the electrons."}, "notes": ["A Bader charge is not an oxidation state: in a salt it's usually smaller, and in an alloy it also counts how the atoms share the space.", "Our own script averages the atoms' charges, and gives any maximum of the density on a bond between two like atoms of a non-metal or metalloid to those atoms.", "The remaining notes are on the crystal's structure and ground state.", "r²SCAN puts Cu's and Ag's filled d levels too high, so such a compound's gap is typically 0.6 to 1.1 eV too narrow, and can close."], "values": {"mean_charges_e": {"Cu": 0.32, "In": 0.72, "Zr": 1.99, "Se": -1.01}, "mean_basin_volumes_Å3": {"Cu": 13.4, "In": 26.4, "Zr": 13.5, "Se": 29.1}}, "structure": {"cell": {"a": 3.845, "b": 14.425, "c": 10.137}, "sites": [["Cu", "4c", 0, 0.4647, 0.25], ["In", "4c", 0, 0.749, 0.25], ["Zr", "4a", 0, 0, 0], ["Se", "4c", 0, 0.0691, 0.25], ["Se", "8f", 0, 0.3716, 0.0532]], "relaxed_in": "r²SCAN", "starting_structure": "a calculated one from the Alexandria database"}, "ground_state": {"method": "r²SCAN", "program": "our DFT code", "energy_above_hull_meV_per_atom": 51, "magnetic_order": "none"}, "repeats": [{"of": "Bader's analysis", "report": ["The program critic2 divided VASP's r²SCAN density of our DFT code's structure among the atoms by Bader's method.", "Bader charges, in e, as each element's mean: Cu +0.31, In +0.72, Zr +1.97 and Se −1.00."]}], "run_times": {"this_property": ["Our DFT code, r²SCAN single point with Bader charges (12 atoms, 144 k-points): 31 s on 4 vCPUs (AMD EPYC)."]}}